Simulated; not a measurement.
{"formula": "MgBr2·H2O", "space_group": "Pnma", "property": "relaxed structure and formation energy", "method": {"name": "r²SCAN+rVV10", "program": "dft", "known_error": "On molecular and organic crystals with hydrogen in our tests, none with a Hubbard U, it put 14 formation energies 0.1 eV per atom below their measured enthalpies, and made volumes 5% too small, on average. Its competing phases and elements may have used any of our builds. Put on one zero, their energies agreed within 0.13 meV per atom in nine of ten, but about one magnetic run in fifty ended in another state."}, "notes": ["A learned potential took the relaxation's first steps, and DFT finished it. No distortion of lower symmetry was looked for, except any that an order of spins or orbitals brings, so the crystal may be unstable against one.", "The hull is built from a list of measured and predicted phases of these elements, in the same method. Most of those were relaxed by a learned potential and then loosely by DFT, which in a few left the potential's cell as it was.", "The formation energy leaves out zero-point energy, which matters with so much hydrogen.", "A label such as H1 counts that element's sites, in the structure's order.", "The formation energy is relative to hcp Mg, O₂ molecules, H₂ molecules and solid Br₂.", "Our list of phases has no other structure of this formula, so none was compared.", "The gap in r²SCAN+rVV10 is typically 20 to 30% too narrow, by our tests."], "values": {"formation_energy_eV_per_atom": -1.439, "energy_above_hull_meV_per_atom": 0, "cohesive_energy_eV_per_atom": 3.49, "band_gap_eV": 5.2, "gap_is_direct": true, "least_direct_gap_eV": 5.2, "density_g_per_cm3": 3.24, "volume_Å3_per_atom": 17.24, "magnetic_order": "none", "dimensions_of_bonding": 1, "is_polar": false, "nearest_neighbours_Å": {"O–H": 0.97, "Mg–O": 2.0, "H–Br": 2.37, "Mg–Br": 2.65}, "neighbours": {"Mg": "1 O at 2.00 Å and 5 Br (2 at 2.65, 1 at 2.70 and 2 at 2.71 Å) [MgOBr₅ octahedron, angles 86 to 93°]", "O": "2 H at 0.97 Å (109° apart) and 1 Mg at 2.00 Å", "H1": "1 O at 0.97 Å, facing 1 Br at 2.37 Å (O–H···Br 164°)", "H2": "1 O at 0.97 Å, facing 1 Br at 2.39 Å (O–H···Br 169°)", "Br1": "2 H at 2.37 and 2.39 Å (bonded to other atoms) and 2 Mg at 2.65 Å (Mg–Br–Mg 93°)", "Br2": "3 Mg (1 at 2.70 and 2 at 2.71 Å)"}, "shortest_distances_of_other_pairs_Å": {"Mg–Mg": 3.83}, "lowest_mixture_of_other_formulas": [{"formula": "MgBr2·2H2O", "space_group": "C2/m", "share_of_atoms": 0.75, "formation_energy_eV_per_atom": -1.341, "structure_is_from": "OQMD"}, {"formula": "MgBr2", "space_group": "P-3m1", "share_of_atoms": 0.25, "formation_energy_eV_per_atom": -1.71, "structure_is_from": "the Materials Project"}], "energy_above_that_mixture_meV_per_atom": -5}, "structure": {"cell": {"a": 9.255, "b": 3.833, "c": 11.665}, "sites": [["Mg", "4c", 0.1844, 0.25, 0.0247], ["O", "4c", 0.3266, 0.25, 0.1536], ["H", "4c", 0.3023, 0.25, 0.2348], ["H", "4c", 0.4311, 0.25, 0.1458], ["Br", "4c", 0.1784, 0.25, 0.4124], ["Br", "4c", 0.4711, 0.25, 0.6336]], "relaxed_in": "r²SCAN+rVV10", "before_relaxation": {"source": "a guess, made by putting other elements into another crystal's structure, and relaxing or resizing it with learned potentials", "space_group": "Pnma", "cell": {"a": 9.415, "b": 3.885, "c": 11.916}, "sites": [["Mg", "4c", 0.1831, 0.25, 0.0195], ["O", "4c", 0.3303, 0.25, 0.1413], ["H", "4c", 0.3111, 0.25, 0.2214], ["H", "4c", 0.4324, 0.25, 0.1304], ["Br", "4c", 0.1886, 0.25, 0.4042], ["Br", "4c", 0.465, 0.25, 0.6309]]}}, "notes_on_the_results": {"notes": ["Through its 1 O and 5 Br, Mg shares edges with 4 Mg.", "The strongest bonds, judged by their lengths, form chains, and the shortest contact between those is H–Br at 2.37 Å. Between atoms other than H it is O–Br at 3.32 Å.", "No moments survive from a start with parallel spins.", "The band gap is direct, at Γ."]}, "run_times": {"relaxation_and_ground_state": ["The learned potential PET-MAD, first guess at the structure, which DFT may not use (24 atoms): 15 s on 4 vCPUs (AMD EPYC).", "r²SCAN+rVV10 single point (24 atoms, 20 k-points, spin-polarised): 14 s on 4 vCPUs (AMD EPYC).", "r²SCAN+rVV10 relaxation, 2 runs (24 atoms): 12 s (20 k-points, 8 steps) and 12 s (96 k-points, 2 steps) on 16 vCPUs (AMD EPYC).", "r²SCAN+rVV10 single point with band energies (24 atoms, 24 k-points, bands at 66 k-points): 10 s on 16 vCPUs (AMD EPYC).", "r²SCAN+rVV10 single point with band energies (24 atoms, 24 k-points, bands at 4 k-points): 9 s on 4 vCPUs (AMD EPYC).", "Together these used 12 vCPU-minutes."]}}